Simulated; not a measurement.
{"formula": "TlPuTe2", "space_group": "R-3m", "property": "refractive index and optical absorption", "method": {"name": "r²SCAN+rVV10 by independent particles, moved to HSE06's gap, without excitons, local fields, phonons or spin–orbit coupling", "program": "dft", "known_error": "In our test on PbTe, whose gap spin–orbit coupling nearly closes, this method falsely made it a solar cell of 28% efficiency."}, "notes": ["Spin–orbit coupling, which is left out, splits a partly filled f shell, and may change the gap and this spectrum markedly.", "The onsets share the error of HSE06's gap. We have no test on such magnets, and in our tests on four magnetic dioxides of actinides HSE06 missed the measured gap by 0.3 eV on average.", "Coordinates of k are in the reciprocal axes of the conventional cell.", "The remaining notes are on the crystal's structure and ground state.", "A partly filled 5f shell has several states in r²SCAN, and a calculation can end in one that is up to 0.1 eV per atom above the lowest, with another gap and another ranking of the magnetic orders.", "r²SCAN+rVV10 can choose the wrong magnetic order, or give one to a crystal that really has none."], "caution": "Some of these results are doubtful; see the notes after them.", "structure": {"cell": {"a": 4.534, "c": 23.976}, "sites": [["Tl", "3a", 0, 0, 0], ["Pu", "3b", 0, 0, 0.5], ["Te", "6c", 0, 0, 0.2395]], "relaxed_in": "r²SCAN+rVV10", "starting_structure": "a calculated one, made by putting other elements into a structure from the Materials Project or the Crystallography Open Database and relaxing it with the learned potential PET-OMat"}, "values": {"refractive_index_at_long_wavelengths": 2.83, "electronic_permittivity": 8.03, "refractive_index_at_589_nm": 3.39, "refractive_index_at_589_nm_by_polarisation": {"across c": 3.54, "along c": 3.07}, "birefringence_at_long_wavelengths": 0.144, "birefringence_at_589_nm": 0.485, "abbe_number": null, "onset_of_direct_absorption_at_1_per_μm_eV": 2.06, "onset_above_band_gap_eV": 0.84, "onset_of_direct_absorption_at_10_per_μm_eV": 2.26, "direct_absorption_at_589_nm_per_μm": 2.0, "efficiency_of_an_ideal_solar_cell_0.5_μm_thick_by_direct_absorption_percent": 11.1}, "ground_state": {"method": "r²SCAN+rVV10", "program": "dft", "energy_above_hull_meV_per_atom": 0, "magnetic_order": "ferromagnetic", "kind_of_order_is_decided_in_this_method": false}, "notes_on_the_results": {"notes": ["Spin–orbit coupling takes much of r²SCAN+rVV10's gap, so this spectrum, which lacks it, may be far from the real one.", "Every transition is moved up by 1.34 eV, which makes the least direct gap 2.02 eV, as in HSE06. The band gap in HSE06 is 1.23 eV, and without a phonon or the flip of a spin nothing is absorbed between the two.", "The transition across r²SCAN+rVV10's least direct gap, at the zone-boundary point k = (0.5, 0, 0.5), is forbidden or nearly so: its Kane energy 2|p|²/m is under 0.01 eV. The first transition at that point whose mean Kane energy is 1 eV or more lies 0.83 eV higher.", "The polarisations' onsets lie close together: their spread, from where one reaches 1 per μm to where all do, is 0.05 eV.", "Up to 9 eV, the mean ε₂, smoothed by 0.1 eV, has peaks of 3.2 at 2.4 eV, 7.2 at 3.4 eV and 18 at 5.6 eV.", "Light of 589 nm lies above the direct gap, so the index there is the real part of a complex one, which we haven't tested and which can change fast with the wavelength. The mean index doesn't rise from 656 nm to 486, where it is 3.15 and 3.04, so it has no Abbe number.", "Sunlight (AM1.5G) offers 38.8 mA/cm² above the band gap of 1.23 eV, of which a film 500 nm thick on a mirror, with no reflection at its front, absorbs 13.3 by direct transitions. With only the radiative loss of a perfect absorber with that gap, a film's efficiency would be 11.1%. That is as uncertain as the absorption near the edge.", "The shift exceeds the gap that it corrects, so the strength of the absorption near the edge is uncertain. Where that absorption is strong, the index is uncertain too, even at long wavelengths. In a magnet one shift for all transitions is crude, and those within an ion's own shell, which colour many such crystals, are missing. Its magnetic order, with its orbitals, has less symmetry than the given structure, and so adds to any difference between polarisations. Domains, or warmth, would average that part out. With Tl and Pu, spin–orbit coupling could lower the edge by anything from almost nothing to about 1.2 eV, and no value from this spectrum is corrected for that. If p, d or f levels of Tl, Pu and Te form a band edge, spin–orbit coupling mixes them, which can brighten a weak or forbidden transition, though not one that parity forbids. r²SCAN+rVV10 misplaces the f levels of Pu, so the transitions from or to them are unreliable.", "The order of its spins splits polarisations that the given structure makes alike, so the spread of the onsets is unsure, and the birefringence may owe something to that order.", "The remaining notes are on the crystal's structure and ground state.", "The ground state's moments on plutonium are the spins alone, without the orbital moments that spin–orbit coupling brings. The real moments on plutonium, and their order, may be quite different, or they may vanish.", "The gap depends on the magnetic order: on the k-points of the final runs in r²SCAN+rVV10, an order with opposed spins at +2.4 meV per Pu has a gap about 0.4 eV wider than the given order's.", "A distortion to a lower symmetry strains the crystal by up to 1.1%, which is averaged out in the structure that is given.", "In r²SCAN+rVV10, a gap as narrow as this crystal's is often half the real one, or less."]}, "run_times": {"this_property": ["HSE06 single point with band energies, 2 runs (4 atoms, 64 k-points, bands at 8 k-points, spin-polarised): 2.1 to 8.1 min each on 16 vCPUs.", "PBEsol+U single point, 2 runs (4 atoms, 24 k-points, spin-polarised): 10 to 24 s each on 4 vCPUs (Intel Xeon).", "PBEsol+U search for the lowest filling of the orbitals (4 atoms, 24 k-points, spin-polarised, light settings): 78 s on 4 vCPUs (Intel Xeon).", "r²SCAN+rVV10 single point with independent-particle optics, 2 runs (4 atoms, 1,575 k-points, spin-polarised): 2.4 min (1 k-point for the optics, 20 empty bands) and 9.5 min (37 empty bands, k·p interpolation between the k-points) on 16 vCPUs (Intel Xeon).", "Together these used 6.0 vCPU-hours."]}}